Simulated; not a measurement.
{"formula": "W3MoB4", "space_group": "Imm2", "property": "relaxed structure and formation energy", "method": {"name": "r²SCAN", "program": "our DFT code", "known_error": "On alloys and other crystals with few anions or none in our tests, it missed measured formation enthalpies by 0.05 eV per atom and volumes by 1.5% on average. Its competing phases and elements may have used one too. Put on one zero, their energies agreed within 0.13 meV per atom in nine of ten, but about one magnetic run in fifty ended in another state."}, "notes": ["A learned potential took the relaxation's first steps, and DFT finished it. No distortion of lower symmetry was looked for, except any that an order of spins or orbitals brings, so the crystal may be unstable against one.", "The values with spin–orbit coupling rest on a further run, with no atom moved. All the others leave it out. In our tests on six compounds, our DFT code and VASP differed by 0.01 eV per atom on average in the coupling's effect on the formation energy.", "The hull is built from a list of measured and predicted phases of these elements, in the same method. Most of those were relaxed by a learned potential and then loosely by DFT, which in a few left the potential's cell as it was.", "In our tests the cohesive energies of 22 transition metals missed by 0.4 eV per atom on average, and a compound carries its elements' errors in proportion.", "The states at the Fermi level are averaged over about 0.1 eV.", "A label such as W1 counts that element's sites, in the structure's order.", "The formation energy is relative to bcc W, bcc Mo and α-rhombohedral B.", "Our list of phases has no other structure of this formula, so none was compared."], "structure": {"cell": {"a": 3.125, "b": 3.127, "c": 16.909}, "sites": [["W", "2a", 0, 0, 0], ["W", "2a", 0, 0, 0.3945], ["W", "2b", 0, 0.5, 0.6438], ["Mo", "2b", 0, 0.5, 0.2506], ["B", "2a", 0, 0, 0.5413], ["B", "2a", 0, 0, 0.8533], ["B", "2b", 0, 0.5, 0.1035], ["B", "2b", 0, 0.5, 0.7916]], "relaxed_in": "r²SCAN", "before_relaxation": {"source": "a calculated one from the Open Quantum Materials Database", "space_group": "Imm2", "cell": {"a": 3.138, "b": 3.14, "c": 17.024}, "sites": [["W", "2a", 0, 0, 0], ["W", "2a", 0, 0, 0.3942], ["W", "2b", 0, 0.5, 0.6437], ["Mo", "2b", 0, 0.5, 0.2506], ["B", "2a", 0, 0, 0.5412], ["B", "2a", 0, 0, 0.8531], ["B", "2b", 0, 0.5, 0.1035], ["B", "2b", 0, 0.5, 0.7913]]}}, "values": {"formation_energy_eV_per_atom": -0.42, "energy_above_hull_meV_per_atom": 0, "cohesive_energy_eV_per_atom": 7.21, "band_gap_eV": 0.0, "states_at_fermi_level_per_eV_per_atom": 0.29, "unenhanced_sommerfeld_coefficient_mJ_per_K2_per_mol_of_atoms": 0.68, "density_g_per_cm3": 13.88, "volume_Å3_per_atom": 10.33, "magnetic_order": "none", "formation_energy_with_spin_orbit_eV_per_atom": -0.402, "band_gap_with_spin_orbit_eV": 0.0, "states_at_fermi_level_with_spin_orbit_per_eV_per_atom": 0.29, "dimensions_of_bonding": 3, "is_polar": true, "nearest_neighbours_Å": {"B–B": 1.88, "W–B": 2.31, "Mo–B": 2.32}, "neighbours": {"W1": "7 B (4 at 2.32, 2 at 2.35 and 1 at 2.48 Å) and 10 W (4 at 2.84, 2 at 2.89 and 4 at 3.13 Å)", "W2": "7 B (4 at 2.32, 2 at 2.34 and 1 at 2.48 Å), 8 W (4 at 2.84 and 4 at 3.13 Å) and 2 Mo at 2.89 Å", "W3": "7 B (4 at 2.31, 2 at 2.33 and 1 at 2.50 Å), 4 Mo at 2.85 Å and 6 W (2 at 2.89 and 4 at 3.13 Å)", "Mo": "7 B (4 at 2.32, 2 at 2.34 and 1 at 2.49 Å), 6 W (4 at 2.85 and 2 at 2.89 Å) and 4 Mo at 3.13 Å", "B1": "2 B at 1.88 Å (112° apart) and 7 W (4 at 2.32, 2 at 2.33 and 1 at 2.48 Å)", "B2": "2 B at 1.88 Å (113° apart), 5 W (4 at 2.32 and 1 at 2.48 Å) and 2 Mo at 2.34 Å", "B3": "2 B at 1.88 Å (112° apart), 6 W (4 at 2.31 and 2 at 2.35 Å) and 1 Mo at 2.49 Å", "B4": "2 B at 1.88 Å (113° apart), 4 Mo at 2.32 Å and 3 W (2 at 2.34 and 1 at 2.50 Å)"}, "lowest_mixture_of_other_formulas": [{"formula": "WB", "space_group": "I4_1/amd", "share_of_atoms": 0.5, "formation_energy_eV_per_atom": -0.379, "structure_is_from": "the Materials Project"}, {"formula": "WMoB2", "space_group": "I4_1md", "share_of_atoms": 0.5, "formation_energy_eV_per_atom": -0.458, "structure_is_from": "OQMD"}], "energy_above_that_mixture_meV_per_atom": -1}, "notes_on_the_results": {"notes": ["The relaxed crystal is itself among the listed phases, one from OQMD.", "No lower state came from starting with parallel or opposed spins."]}, "run_times": {"relaxation_and_ground_state": ["The learned potential PET-MAD, first guess at the structure, which DFT may not use (8 atoms): 11 s on 4 vCPUs (Intel Xeon).", "Our DFT code, r²SCAN single point, 7 runs (8 atoms): from 9 s (480 k-points, light settings) to 24 s (1,024 k-points) on 4 vCPUs (AMD EPYC), summing to 1.9 min.", "Our DFT code, r²SCAN single point, 4 runs (16 atoms, 240 k-points, spin-polarised, light settings): 14 to 18 s each on 16 vCPUs (AMD EPYC), summing to 64 s.", "Our DFT code, r²SCAN relaxation, 2 runs (8 atoms, 5 steps): 10 s (480 k-points) and 14 s (1,024 k-points) on 16 vCPUs (AMD EPYC).", "Our DFT code, r²SCAN single point with band energies (8 atoms, 560 k-points, bands at 451 k-points): 13 s on 16 vCPUs (AMD EPYC).", "Our DFT code, r²SCAN single point with density of states (8 atoms, 243 k-points, 1,944-point k-mesh for the density of states): 18 s on 4 vCPUs (AMD EPYC).", "Our DFT code, r²SCAN+SOC single point with density of states (8 atoms, 243 k-points, 1,944-point k-mesh for the density of states): 20 s on 16 vCPUs (AMD EPYC).", "Together these used 42 vCPU-minutes."]}}